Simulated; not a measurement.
{"formula": "Tl2CrO4", "space_group": "Pnma", "property": "Bader charges", "method": {"name": "r²SCAN, with Bader's analysis of the density", "program": "our DFT code", "known_error": "In our tests on over 100 crystals, our DFT code's and VASP's mean charges of an element differed by 0.01 e in the median, and by about 0.3 e at most, in perchlorates, where our DFT code's match a calculation with all the electrons."}, "notes": ["A Bader charge is not an oxidation state: in a salt it's usually smaller, and in an alloy it also counts how the atoms share the space.", "Our own script averages the atoms' charges, and gives any maximum of the density on a bond between two like atoms of a non-metal or metalloid to those atoms.", "The values leave out spin–orbit coupling.", "The remaining notes are on the crystal's structure and ground state.", "In a chromate or an alkali metal's vanadate, the gap in r²SCAN can be too wide, as four were by 15 to 23% in our tests."], "structure": {"cell": {"a": 7.933, "b": 5.864, "c": 10.812}, "sites": [["Tl", "4c", 0.0071, 0.25, 0.211], ["Tl", "4c", 0.3226, 0.25, 0.9244], ["Cr", "4c", 0.2846, 0.25, 0.5757], ["O", "4c", 0.2289, 0.25, 0.4283], ["O", "4c", 0.491, 0.25, 0.5861], ["O", "8d", 0.2086, 0.018, 0.6407]], "relaxed_in": "r²SCAN", "starting_structure": "a measured one from the Crystallography Open Database"}, "values": {"mean_charges_e": {"Tl": 0.85, "Cr": 2.15, "O": -0.96}, "mean_basin_volumes_Å3": {"Tl": 27.6, "Cr": 7.1, "O": 15.9}}, "ground_state": {"method": "r²SCAN", "program": "our DFT code", "energy_above_hull_meV_per_atom": 0, "magnetic_order": "none"}, "run_times": {"this_property": ["Our DFT code, r²SCAN single point with Bader charges (28 atoms, 80 k-points): 14 s on 16 vCPUs (AMD EPYC)."]}}